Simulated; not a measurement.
{"formula": "K4MgCl6", "space_group": "R-3c", "property": "Bader charges", "method": {"name": "r²SCAN+rVV10, with Bader's analysis of the density", "program": "our DFT code", "known_error": "In our tests on over 100 crystals, our DFT code's and VASP's mean charges of an element differed by 0.01 e in the median, and by about 0.3 e at most, in perchlorates, where our DFT code's match a calculation with all the electrons."}, "notes": ["A Bader charge is not an oxidation state: in a salt it's usually smaller, and in an alloy it also counts how the atoms share the space.", "Our own script averages the atoms' charges, and gives any maximum of the density on a bond between two like atoms of a non-metal or metalloid to those atoms.", "The remaining notes are on the crystal's structure and ground state.", "The gap of a halide in r²SCAN+rVV10 is typically 25 to 35% too narrow, by our tests."], "values": {"mean_charges_e": {"K": 0.86, "Mg": 1.74, "Cl": -0.86}, "mean_basin_volumes_Å3": {"K": 20.8, "Mg": 5.5, "Cl": 33.8}}, "structure": {"cell": {"a": 11.839, "c": 14.731}, "sites": [["K", "6a", 0, 0, 0.25], ["K", "18e", 0.3735, 0, 0.25], ["Mg", "6b", 0, 0, 0], ["Cl", "36f", 0.0293, 0.187, 0.4009]], "relaxed_in": "r²SCAN+rVV10", "starting_structure": "a calculated one from the Alexandria database"}, "ground_state": {"method": "r²SCAN+rVV10", "program": "our DFT code", "energy_above_hull_meV_per_atom": 0, "magnetic_order": "none"}, "notes_on_the_results": {"notes": ["The basins leave out 2% of the cell, where the density is under 0.001 electrons per bohr³."]}, "run_times": {"this_property": ["Our DFT code, r²SCAN+rVV10 single point with Bader charges (22 atoms, 80 k-points): 17 s on 16 vCPUs (Intel Xeon)."]}}